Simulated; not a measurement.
{"formula": "Y2Mo3O12", "space_group": "Pbcn", "property": "orbital make-up of the electronic states", "method": {"name": "r²SCAN, with Löwdin's projections of the states", "program": "our DFT code", "known_error": "In our tests on 61 crystals, our DFT code and VASP agreed within 0.05 eV on a centre and 1 point on a share nine times in ten, but another choice of orbitals often changes a share by 10 to 60% of itself, and typically moves a centre by 0.1 eV, or by 0.3 for an early metal's d and 0.7 for a metal's p."}, "notes": ["Our DFT code projects the states on free atoms' orbitals, made orthogonal by Löwdin's method, and our own script averages over energy, so counts and shares are approximate.", "A shell's centre is the mean energy of the middle 80% of its filled states, over all its element's atoms, and its marks are the means around their 10% and 90% points. Its count includes its share of the bonds, so a formally empty shell has one too.", "What a shell has below the lowest energy that is counted, as in the 2s bands of N, O and F, is left out, so its count can be short.", "Energies are from the valence-band top, and states are counted down to −12 eV. A shell may have gaps between its marks, so its centre is a mean and needn't be a level. Weight in a distant band can pull a mark far out, and the centre too.", "The shares of the highest filled and the lowest empty state are means over any states that are degenerate with them. Those within 0.3 eV can differ, since a flatter band nearby can outweigh that state.", "The rest of the states lies in shells that aren't named, such as most elements' outer s, or in no orbital, as between the atoms. Most metals' empty p shells aren't projected on, so their neighbours' counts and shares take in part of that weight.", "The d shell of Y is wide enough to take in part of the neighbours' states, so its weight in the filled states can be too high.", "The remaining notes are on the crystal's structure and ground state.", "A real form can lie above another if it is made at high pressure or temperature. DFT can also misrank two forms, as r²SCAN puts rutile above anatase, and hcp Co above bcc.", "In a wide-gap oxide of Ti, V, Nb, Ta, Mo or W, the gap in r²SCAN is typically 0 to 15% below the measured edge of absorption, by our tests."], "caution": "The crystal's structure or ground state is in some doubt; see the notes after the results.", "values": {"filled_shells": {"Y 4d": {"electrons_per_atom": 1.0, "centre_eV": -2.31, "lower_mark_eV": -3.9, "upper_mark_eV": -0.7}, "Mo 4d": {"electrons_per_atom": 3.4, "centre_eV": -3.29, "lower_mark_eV": -3.9, "upper_mark_eV": -2.8}, "O 2p": {"electrons_per_atom": 4.8, "centre_eV": -1.57, "lower_mark_eV": -3.6, "upper_mark_eV": -0.2}}, "shares_within_0.3_eV_of_the_valence_band_top_percent": {"O 2p": 98, "the rest": 1}, "shares_within_0.3_eV_of_the_conduction_band_bottom_percent": {"Mo 4d": 52, "O 2p": 26, "Y 4d": 18, "the rest": 4}, "shares_of_the_highest_filled_state_percent": {"O 2p": 99, "the rest": 1}, "shares_of_the_lowest_empty_state_percent": {"Mo 4d": 52, "Y 4d": 24, "O 2p": 22, "the rest": 3}}, "structure": {"cell": {"a": 13.982, "b": 10.019, "c": 10.129}, "sites": [["Y", "8d", 0.118, 0.2491, 0.0327], ["Mo", "4c", 0, 0.9741, 0.25], ["Mo", "8d", 0.1433, 0.3924, 0.3837], ["O", "8d", 0.033, 0.3211, 0.4286], ["O", "8d", 0.0605, 0.1272, 0.8651], ["O", "8d", 0.0835, 0.0763, 0.1676], ["O", "8d", 0.1393, 0.4339, 0.9111], ["O", "8d", 0.1644, 0.361, 0.2149], ["O", "8d", 0.2354, 0.3212, 0.48]], "relaxed_in": "r²SCAN", "starting_structure": "a calculated one from the Materials Project"}, "ground_state": {"method": "r²SCAN", "program": "our DFT code", "energy_above_hull_meV_per_atom": 8, "magnetic_order": "none"}, "notes_on_the_results": {"notes": ["The remaining notes are on the crystal's structure and ground state.", "The crystal lies 8 meV per atom above another structure of this formula, one built by analogy with a form of Sm₂Mo₃O₁₂, in space group C2/c."]}, "run_times": {"this_property": ["Our DFT code, r²SCAN single point with density of states (68 atoms, 3×3×3 k-mesh, 144-point k-mesh for the density of states): 4.0 min on 16 vCPUs (AMD EPYC)."]}}